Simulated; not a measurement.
{"formula": "Na4AlV3O8", "space_group": "C2/m", "property": "relaxed structure and formation energy", "method": {"name": "r²SCAN+U (U = 1 eV on V)", "program": "dft", "known_error": "On oxides and halides with a U in our tests, it missed measured formation enthalpies by 0.03 eV per atom and volumes by 1% on average. Its competing phases and elements may have used any of our builds. Put on one zero, their energies agreed within 0.13 meV per atom in nine of ten, but about one magnetic run in fifty ended in another state."}, "notes": ["A learned potential took the relaxation's first steps, and DFT finished it. No distortion of lower symmetry was looked for, except any that an order of spins or orbitals brings, so the crystal may be unstable against one.", "The hull is built from a list of measured and predicted phases of these elements, in the same method. Most of those were relaxed by a learned potential and then loosely by DFT, which in a few left the potential's cell as it was.", "The energies of the metals with a U, and of O₂, F₂ and Cl₂, each have a shift that is fitted to measured formation enthalpies.", "A label such as Na1 counts that element's sites, in the structure's order.", "The formation energy is relative to bcc Na, fcc Al, V's fitted energy and O₂'s fitted energy.", "Our list of phases has no other structure of this formula, so none was compared.", "In our tests on oxides, the gap in r²SCAN with a U missed measured ones by 0.5 eV on average, and was about as often too wide as too narrow.", "r²SCAN+U can choose the wrong magnetic order, or give one to a crystal that really has none.", "With a U, an order of the d orbitals can distort a crystal far more than it really does."], "caution": "Some of these results are doubtful; see the notes after them.", "values": {"formation_energy_eV_per_atom": -2.461, "energy_above_hull_meV_per_atom": 20, "band_gap_eV": 1.13, "density_g_per_cm3": 4.06, "volume_Å3_per_atom": 10.23, "magnetic_order": "ferrimagnetic", "kind_of_order_is_decided_in_this_method": false, "net_moment_μB_per_formula_unit": 2.0, "dimensions_of_bonding": 3, "is_polar": false, "nearest_neighbours_Å": {"Al–O": 1.95, "V–O": 2.01, "Na–O": 2.33}, "neighbours": {"Na1 and Na3": "6 O at 2.33 to 2.34 Å [NaO₆ octahedron, angles 75 to 105°]", "Na2": "6 O (4 at 2.40 and 2 at 2.43 Å) [NaO₆ octahedron, angles 79 to 101°]", "Al": "6 O (4 at 1.95 and 2 at 1.97 Å) [AlO₆ octahedron, angles 86 to 94°]", "V1 and V2": "6 O at 2.01 to 2.08 Å [VO₆ octahedron, angles 81 to 99°]", "O1 and O3": "1 Al at 1.95 to 1.97 Å, 2 V at 2.03 to 2.08 Å and 3 Na at 2.33 to 2.43 Å", "O2": "3 V (2 at 2.01 and 1 at 2.06 Å) and 3 Na at 2.34 Å"}, "shortest_distances_of_other_pairs_Å": {"Na–Na": 2.96, "Al–V": 2.96, "V–V": 2.96, "Na–Al": 3.17, "Na–V": 3.17}, "lowest_mixture_of_other_formulas": [{"formula": "NaVO2", "space_group": "R-3m", "share_of_atoms": 0.75, "formation_energy_eV_per_atom": -2.346, "structure_is_from": "the Materials Project"}, {"formula": "NaAlO2", "space_group": "Pna2_1", "share_of_atoms": 0.25, "formation_energy_eV_per_atom": -2.888, "structure_is_from": "the Materials Project"}], "energy_above_that_mixture_meV_per_atom": 20}, "structure": {"cell": {"a": 10.405, "b": 5.917, "c": 6.331, "beta": 122.89}, "sites": [["Na", "2a", 0, 0, 0], ["Na", "2b", 0, 0.5, 0], ["Na", "4e", 0.25, 0.25, 0], ["Al", "2c", 0, 0, 0.5], ["V", "2d", 0, 0.5, 0.5], ["V", "4f", 0.25, 0.25, 0.5], ["O", "4i", 0.2254, 0, 0.6939], ["O", "4i", 0.264, 0, 0.2976], ["O", "8j", 0.0121, 0.2408, 0.3016]], "relaxed_in": "r²SCAN+U (U = 1 eV on V)", "before_relaxation": {"source": "a calculated one from the Alexandria database", "space_group": "R-3m", "cell": {"a": 6.075, "c": 16.164}, "sites": [["Na", "3a", 0, 0, 0], ["Na", "9e", 0.5, 0, 0], ["Al", "3b", 0, 0, 0.5], ["V", "9d", 0.5, 0, 0.5], ["O", "6c", 0, 0, 0.233], ["O", "18h", 0.1589, 0.8411, 0.5653]]}}, "notes_on_the_results": {"notes": ["The crystal's relaxation began in space group R-3m with 16 atoms in the primitive cell, and didn't keep that symmetry.", "Through their 6 O, Na1 and Na3 each share edges with 6 Na, 2 Al and 4 V, and corners with 6 V. Through its 6 O, Na2 shares edges with 6 Na and 6 V, and corners with 6 Al. Through its 6 O, Al shares edges with 6 Na and 6 V, and corners with 6 Na. Through its 6 O, each V shares edges with 6 Na, 2 Al and 4 V, and corners with 6 Na.", "The magnetic order is undecided, since the lowest states are too close to rank with confidence.", "The gap depends on the order: in r²SCAN+U and on the same k-points, another state, with opposed spins and no net moment, has a gap that is 0.08 eV wider.", "Occupations of the d shells' natural orbitals, out of 1 for each spin, with U = 1 eV on V: V2, majority 0.99, 0.96, 0.27, 0.24, 0.16 and minority 0.23, 0.21, 0.10, 0.09, 0.07; V1, majority 0.99, 0.98, 0.27, 0.24, 0.12 and minority 0.23, 0.21, 0.10, 0.09, 0.08.", "The electrons with a U may settle in several states, and this is the lowest that a search found in this cell. The orbitals with a U have less symmetry than the starting structure, and the atoms were free to follow.", "Whether the band gap is direct is left open, since the calculated cell is nearly 4 copies of a smaller one, whose bands it folds together."]}, "run_times": {"relaxation_and_ground_state": ["The learned potential PET-OMat, first guess at the structure, which DFT may not use (16 atoms): 11 s on 4 vCPUs (AMD EPYC).", "r²SCAN+U single point, 9 runs: from 10 s (16 atoms, 4×4×4 k-mesh, light settings) to 35 s (16 atoms, 4×4×4 k-mesh, spin-polarised, light settings) on 4 vCPUs (Intel Xeon), summing to 2.7 min.", "r²SCAN+U single point, 8 runs (spin-polarised): from 13 s (32 atoms, 32 k-points, light settings) to 52 s (32 atoms, 200 k-points) on 16 vCPUs (Intel Xeon), summing to 3.3 min.", "r²SCAN+U search for the lowest filling of the orbitals, 2 runs (16 atoms, 16 k-points, spin-polarised, light settings): 25 s to 3.3 min each on 4 vCPUs (Intel Xeon).", "r²SCAN+U relaxation, 3 runs (spin-polarised): from 10 s (16 atoms, 4×4×4 k-mesh, 5 steps) to 44 s (32 atoms, 32 k-points, 7 steps) on 16 vCPUs (Intel Xeon), summing to 74 s.", "r²SCAN+U single point with band energies, 2 runs (16 atoms, 400 k-points, spin-polarised): 23 s (bands at 116 k-points) and 30 s (bands at 10 k-points) on 16 vCPUs (Intel Xeon).", "Together these used 1.9 vCPU-hours."]}}